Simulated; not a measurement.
{"formula": "Ag3SbS4", "space_group": "I-42m", "property": "Seebeck coefficient against doping and temperature", "of": {"carriers": "holes"}, "method": {"name": "Boltzmann equation at a constant relaxation time, on HSE06's bands with spin–orbit coupling, as our own script fitted them to its levels and r²SCAN's", "program": "The DFT code and BoltzTraP2 26.3.1", "known_error": "In our tests on 16 doped crystals with gaps under 1 eV in r²SCAN, it missed 66 measured coefficients by 20 μV/K in the median, and nine in ten by under 70."}, "notes": ["BoltzTraP2 interpolated the bands from 193 k-points that symmetry leaves distinct, and misses further points near the edges by about 2 meV.", "Each mass is that of one parabolic band with as many holes and the same conductivity or Seebeck coefficient.", "The values without an axis are for grains of all orientations side by side.", "While one sign of carrier conducts, the coefficient depends on how the relaxation time changes with energy, and not on its length. The second set of values has scattering in proportion to the density of states, which in doped crystals missed measurements by more, nearly always falling short, and sometimes had the wrong sign.", "Doping only moves the Fermi level in the static crystal's bands, which is crude at 10²¹ per cm³. Phonon drag and polarons are left out, and whether the crystal can be so doped or so heated isn't calculated.", "The remaining notes are on the crystal's structure and ground state.", "r²SCAN puts Cu's and Ag's filled d levels too high, so such a compound's gap is typically 0.6 to 1.1 eV too narrow, and can close."], "caution": "Some of these results are doubtful; see the notes after them.", "structure": {"cell": {"a": 5.813, "c": 11.484}, "sites": [["Ag", "2a", 0, 0, 0], ["Ag", "4d", 0, 0.5, 0.25], ["Sb", "2b", 0, 0, 0.5], ["S", "8i", 0.2356, 0.2356, 0.3796]], "relaxed_in": "r²SCAN", "starting_structure": "a calculated one from the Open Quantum Materials Database"}, "values": {"net_doping_per_cm3": [1e+18, 1e+19, 1e+20, 1e+21], "seebeck_coefficient_microvolt_per_K": {"300 K": [612, 416, 233, 86], "600 K": [721, 523, 328, 150], "900 K": [757, 576, 378, 189]}, "seebeck_coefficient_with_scattering_by_density_of_states_microvolt_per_K": {"300 K": [472, 282, 140, 44], "600 K": [624, 427, 240, 86], "900 K": [158, 490, 303, 129]}, "seebeck_coefficient_by_axis_microvolt_per_K": {"a": {"300 K": [610, 414, 232, 90], "600 K": [724, 526, 332, 155], "900 K": [760, 579, 382, 193]}, "c": {"300 K": [616, 420, 234, 80], "600 K": [715, 517, 321, 142], "900 K": [751, 569, 372, 183]}}, "conductivity_over_relaxation_time_1e18_per_ohm_m_s": {"300 K": [0.029, 0.29, 2.9, 27], "600 K": [0.027, 0.27, 2.6, 24], "900 K": [0.023, 0.23, 2.3, 21]}, "conductivity_over_relaxation_time_by_axis_1e18_per_ohm_m_s": {"a": {"300 K": [0.028, 0.27, 2.7, 26], "600 K": [0.025, 0.25, 2.5, 24], "900 K": [0.023, 0.22, 2.2, 21]}, "c": {"300 K": [0.032, 0.32, 3.2, 30], "600 K": [0.029, 0.29, 2.9, 26], "900 K": [0.025, 0.24, 2.4, 22]}}, "undoped_seebeck_coefficient_microvolt_per_K": {"600 K": -629, "900 K": -399}, "undoped_seebeck_coefficient_with_scattering_by_density_of_states_microvolt_per_K": {"600 K": -958, "900 K": -622}, "undoped_seebeck_coefficient_by_axis_microvolt_per_K": {"a": {"600 K": -643, "900 K": -403}, "c": {"600 K": -602, "900 K": -392}}, "undoped_conductivity_over_relaxation_time_1e18_per_ohm_m_s": {"600 K": 7e-05, "900 K": 0.0061}, "undoped_conductivity_over_relaxation_time_by_axis_1e18_per_ohm_m_s": {"a": {"600 K": 6.9e-05, "900 K": 0.006}, "c": {"600 K": 7.2e-05, "900 K": 0.0062}}, "undoped_carriers_of_each_sign_per_cm3": {"600 K": 460000000000000.0, "900 K": 4.5e+16}, "fermi_level_below_the_valence_band_top_eV": {"300 K": [-0.1, -0.04, 0.03, 0.15], "600 K": [-0.28, -0.16, -0.03, 0.12], "900 K": [-0.48, -0.31, -0.12, 0.08]}, "conductivity_mass_in_electron_masses": {"300 K": [0.97, 0.97, 0.98, 1.0], "600 K": [1.1, 1.1, 1.1, 1.1], "900 K": [1.2, 1.2, 1.2, 1.3]}, "seebeck_mass_in_electron_masses": {"300 K": [2.5, 2.5, 2.7, 3.0], "600 K": [2.9, 2.9, 2.9, 3.1], "900 K": [2.9, 2.9, 2.9, 2.9]}, "highest_power_factor_over_relaxation_time_1e10_W_per_m_K2_s": {"300 K": 21, "600 K": 55, "900 K": 76}, "doping_at_that_power_factor_per_cm3": {"300 K": 5e+20, "600 K": 1e+21, "900 K": 1e+21}, "seebeck_coefficient_at_that_power_factor_microvolt_per_K": {"300 K": 120, "600 K": 150, "900 K": 189}, "gap_of_these_bands_eV": 1.16}, "ground_state": {"method": "r²SCAN", "program": "dft", "energy_above_hull_meV_per_atom": 14, "magnetic_order": "none"}, "notes_on_the_results": {"notes": ["The bands are r²SCAN's, corrected by a fit to HSE06's own levels at 53 k-points. Near the edges the fit misses a point that is left out of it by about 3 meV, on average.", "The bands have a gap of 1.16 eV, against a gap of 0.46 eV in r²SCAN with spin–orbit coupling.", "Within 0.3 eV of their top, the valence bands have maxima at Γ (one valley), at Γ (one valley, 0.03 eV lower), at Γ (one valley, 0.07 eV lower) and at the zone-boundary point k = (0.5, 0.5, 0) (one valley, 0.24 eV lower). Here k is in the reciprocal axes of the conventional cell. Valleys with a barrier of under 15 meV between them count as one.", "The undoped crystal's own electrons and holes change the coefficient by 10 μV/K or more up to 10¹⁸ per cm³ at 900 K, and the second set's often at heavier doping and lower temperature too. Those values hang on the gap, and on giving electrons and holes the same relaxation time.", "The undoped values hang on the gap, and the coefficient above all on the assumption that electrons and holes have the same relaxation time. At 600 and 900 K they hold only for a perfect crystal, since a real one's defects can outnumber so few carriers. At 600 K the coefficient can be tens of μV/K off, since the sums count no state over 18 kT from the Fermi level. At 300 K the gap is too wide for the sums to give them.", "The highest power factor is sought among the dopings of 10¹⁷ to 10²¹ per cm³ that give the coefficient the carriers' own sign, and leave the Fermi level within 0.5 eV of the gap. At 600 and 900 K it is still rising at one of those limits."]}, "run_times": {"this_property": ["r²SCAN+SOC single point with band energies, 3 runs (8 atoms, 5×5×5 k-mesh): from 17 s (bands at 27 k-points) to 32 s (bands at 106 k-points) on 16 vCPUs (AMD EPYC), summing to 73 s.", "r²SCAN+SOC single point with band energies, 3 runs (8 atoms, 5×5×5 k-mesh): from 23 s to 33 s (both of those: bands at 3 k-points) on 4 vCPUs (AMD EPYC), summing to 82 s.", "Gaussian-process model of a hybrid's correction to the bands, 3 runs: 2 s each on 4 vCPUs (Intel Xeon), summing to 6 s.", "HSE06+SOC single point with band energies, 2 runs (8 atoms, 16 k-points, light settings): 2.7 min (bands at 20 k-points) and 3.6 min (bands at 28 k-points) on 16 vCPUs (AMD EPYC).", "BoltzTraP2, band interpolation and Boltzmann transport (8 atoms, 12 bands, 193 irreducible k-points): 10 s on 4 vCPUs (Intel Xeon).", "BoltzTraP2, band interpolation and search for valleys (8 atoms, 12 bands, 193 irreducible k-points): 8 s on 4 vCPUs (Intel Xeon).", "Together these used 2.1 vCPU-hours."]}}